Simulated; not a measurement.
{"formula": "InTe", "space_group": "Fm-3m", "property": "vacancy", "of": {"defect": "In vacancy", "charge": 0}, "method": {"name": "r²SCAN+rVV10 supercell, relaxed in a fixed cell", "program": "dft", "known_error": "In 25 pure metals the vacancy's energy was 0.3 eV from the measured one on average and up to 1.1 eV off; no alloy or metallic compound was checked, and of magnetic compounds only two oxides, whose O vacancies were 0.3 and 0.9 eV too high."}, "notes": ["It is in a supercell of 54 atoms that repeats every 13.1 Å.", "Its cell was run without spin, so no moment was looked for.", "In the compound the chemical potential of In is at most its element's, and wherever it is lower, the vacancy costs less by as much.", "The values leave out spin–orbit coupling.", "The remaining notes are on the crystal's structure and ground state.", "The measured crystal that matches it was made under high pressure, and may be only metastable at normal pressure.", "A real form can lie above another if it is made at high pressure or temperature. DFT can also misrank two forms, as r²SCAN puts rutile above anatase, and hcp Co above bcc."], "caution": "The crystal's structure or ground state is in some doubt; see the notes after the results.", "values": {"formation_energy_with_its_atom_put_in_its_element_eV": 0.23, "the_same_with_no_atom_moved_eV": 0.46, "element_as": "fcc In (space group Fm-3m)", "change_of_net_moment_muB": null}, "structure": {"cell": {"a": 6.19}, "sites": [["In", "4a", 0, 0, 0], ["Te", "4b", 0.5, 0.5, 0.5]], "relaxed_in": "r²SCAN+rVV10", "starting_structure": "a measured one from the Crystallography Open Database"}, "ground_state": {"method": "r²SCAN+rVV10", "program": "dft", "energy_above_hull_meV_per_atom": 48, "magnetic_order": "none"}, "notes_on_the_results": {"notes": ["Relaxing moves the nearest atoms: 6 Te by 0.08 Å outwards on average.", "The final run's finer k-points raised the vacancy's energy by 0.21 eV, which is included. A learned potential (PET-OMat) gave DFT its first guess, and found no other low minimum by pushing the atoms around this vacancy.", "The remaining notes are on the crystal's structure and ground state.", "The crystal lies 48 meV per atom above another structure of this formula, one built by analogy with a form of InSe, in space group R3m."]}, "run_times": {"this_property": ["The learned potential PET-OMat, relaxations of a supercell with a vacancy (53 atoms, 1 defect position): 31 s on 16 vCPUs (AMD EPYC).", "r²SCAN+rVV10 relaxation in a fixed cell, 2 runs (2×2×2 k-mesh): 26 s (54 atoms, 4 steps) and 29 s (53 atoms, 5 steps) on 16 vCPUs (AMD EPYC).", "r²SCAN+rVV10 single point, 3 runs: from 4 s (2 atoms, 6×6×6 k-mesh) to 48 s (53 atoms, 2×2×2 k-mesh) on 4 vCPUs (AMD EPYC), summing to 57 s.", "r²SCAN+rVV10 single point (53 atoms, 5×5×5 k-mesh): 34 s on 16 vCPUs (AMD EPYC).", "Together these used 36 vCPU-minutes.", "Its runs, timed or not, include those on the perfect crystal, but not any shared ones behind its element's energy."]}}